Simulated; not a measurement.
{"formula": "C10H8Br2CuN2", "space_group": "C2/c", "property": "orbital make-up of the electronic states", "method": {"name": "r²SCAN+rVV10, with Löwdin's projections of the states", "program": "our DFT code", "known_error": "In our tests on 61 crystals, our DFT code and VASP agreed within 0.05 eV on a centre and 1 point on a share nine times in ten, but another choice of orbitals often changes a share by 10 to 60% of itself, and typically moves a centre by 0.1 eV, or by 0.3 for an early metal's d and 0.7 for a metal's p."}, "notes": ["Our DFT code projects the states on free atoms' orbitals, made orthogonal by Löwdin's method, and our own script averages over energy, so counts and shares are approximate.", "A shell's centre is the mean energy of the middle 80% of its filled states, over all its element's atoms, and its marks are the means around their 10% and 90% points. Its count includes its share of the bonds, so a formally empty shell has one too.", "What a shell has below the lowest energy that is counted, as in the 2s bands of N, O and F, is left out, so its count can be short.", "Energies are from the valence-band top, and states are counted down to −12 eV. A shell may have gaps between its marks, so its centre is a mean and needn't be a level. Weight in a distant band can pull a mark far out, and the centre too.", "The shares of the highest filled and the lowest empty state are means over any states that are degenerate with them. Those within 0.3 eV can differ, since a flatter band nearby can outweigh that state.", "The rest of the states lies in shells that aren't named, such as most elements' outer s, or in no orbital, as between the atoms. Most metals' empty p shells aren't projected on, so their neighbours' counts and shares take in part of that weight.", "These states are calculated without spin–orbit coupling, which would split Br 4p.", "The remaining notes are on the crystal's structure and ground state.", "r²SCAN binds monovalent Cu in halides too weakly against divalent Cu and the metal, by 0.3 to 0.5 eV for each Cu atom in our tests against measurement. So it makes the real CuCl, CuBr and CuI unstable, and halides with less Cu too stable.", "Without a U, the gap in r²SCAN+rVV10 of a compound with moments on an open d shell can be several times too narrow.", "r²SCAN+rVV10 can choose the wrong magnetic order, or give one to a crystal that really has none."], "caution": "The crystal's structure or ground state is in some doubt; see the notes after the results.", "structure": {"cell": {"a": 16.248, "b": 9.267, "c": 7.33, "beta": 109.12}, "sites": [["N", "8f", 0.0736, 0.2414, 0.3945], ["H", "8f", 0.06, 0.3963, 0.8512], ["H", "8f", 0.1699, 0.1247, 0.5888], ["H", "8f", 0.2005, 0.4137, 0.1137], ["H", "8f", 0.257, 0.3422, 0.7422], ["Cu", "4e", 0, 0.0754, 0.25], ["C", "8f", 0.0415, 0.3728, 0.3288], ["C", "8f", 0.0857, 0.4987, 0.4062], ["C", "8f", 0.1484, 0.2329, 0.5406], ["C", "8f", 0.1645, 0.489, 0.5546], ["C", "8f", 0.1962, 0.354, 0.6244], ["Br", "8f", 0.0948, 0.1093, 0.9435]], "relaxed_in": "r²SCAN+rVV10", "starting_structure": "a measured one from the Crystallography Open Database"}, "values": {"filled_shells": {"N 2p": {"electrons_per_atom": 3.4, "centre_eV": -5.13, "lower_mark_eV": -9.4, "upper_mark_eV": -2.1}, "H 1s": {"electrons_per_atom": 0.7, "centre_eV": -6.29, "lower_mark_eV": -9.6, "upper_mark_eV": -3.9}, "Cu 3d": {"electrons_per_atom": 9.4, "centre_eV": -2.23, "lower_mark_eV": -3.8, "upper_mark_eV": -0.8}, "C 2p": {"electrons_per_atom": 2.6, "centre_eV": -5.39, "lower_mark_eV": -9.2, "upper_mark_eV": -2.0}, "Br 4p": {"electrons_per_atom": 5.6, "centre_eV": -1.51, "lower_mark_eV": -3.1, "upper_mark_eV": -0.4}}, "shares_within_0.3_eV_of_the_valence_band_top_percent": {"Br 4p": 55, "Cu 3d": 26, "N 2p": 10, "C 2p": 4, "H 1s": 1, "the rest": 5}, "shares_within_0.3_eV_of_the_conduction_band_bottom_percent": {"Cu 3d": 51, "Br 4p": 26, "N 2p": 12, "C 2p": 2, "H 1s": 1, "the rest": 7}, "shares_of_the_highest_filled_state_percent": {"Br 4p": 49, "Cu 3d": 23, "N 2p": 17, "C 2p": 5, "H 1s": 1, "the rest": 6}, "shares_of_the_lowest_empty_state_percent": {"Cu 3d": 51, "Br 4p": 27, "N 2p": 11, "C 2p": 2, "H 1s": 1, "the rest": 7}, "other_spins_edge_below_the_valence_band_top_eV": 0.17, "other_spins_edge_above_the_conduction_band_bottom_eV": 0.55, "top_and_bottom_have_opposite_spins": true}, "ground_state": {"method": "r²SCAN+rVV10", "program": "our DFT code", "energy_above_hull_meV_per_atom": 244, "magnetic_order": "ferromagnetic", "kind_of_order_is_decided_in_this_method": false}, "notes_on_the_results": {"notes": ["The remaining notes are on the crystal's structure and ground state.", "The magnetic order is undecided, since the lowest states are too close to rank with confidence.", "The gap depends on the order: in r²SCAN+rVV10 and on the same k-points, another state, with opposed spins and no net moment, has a gap that is 0.11 eV wider."]}, "run_times": {"this_property": ["Our DFT code, r²SCAN+rVV10 single point with density of states (46 atoms, 4×4×4 k-mesh, 8×8×8 k-mesh for the density of states, spin-polarised): 2.9 min on 16 vCPUs (AMD EPYC)."]}}